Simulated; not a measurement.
{"material": "amorphous SiO₂/largely crystalline HfO₂ with an oxide layer of 50% Tc and 50% Y, at 3.6×10¹⁴ cations/cm²", "family": "thinner and thicker dipole layers between amorphous silica and largely crystalline hafnia", "design": {"dopant": "Tc", "codopant": "Y", "share": 50, "cations": 4}, "added_cations_1e14_per_cm2": {"Tc": 1.81, "Y": 1.81}, "method": "Learned potentials made this structure. NEP89 quenched the two films, and PET-MAD relaxed them, and then, with every mass set to 25 u, melted the middle of the stack at 5000 K, held it at 3200 K for 4.5 ps, cooled it to 1400 K in 9 ps and then to 100 K, and relaxed it. r²SCAN at 500 eV (PAW, Γ point, dipole correction) then relaxed it for up to 12 steps, towards 0.12 eV/Å. Atoms tagged 0 stayed where the potentials put them, and those tagged 2 moved as one body. The undoped stacks' and crystalline oxides' values were calculated beforehand in the DFT code, with the same PAW files. A threshold shift is the vacuum step of a blank, which is the same stack with a layer of HfO₂, less this stack's. In trials with Tc alone, at eight cations a cell, no chain of bonds joined the silica to the hafnia in 8 of 11 cells. The shift of such a cell is that of two separate faces with the oxide between them, and not of a bonded gate stack. The blank's layer has as many cations as this one. What HSE06 adds to the blank is taken from a blank with eight. No cell was tested for whether bonds still join the silica to the hafnia.", "check_against_measurements": "At this dose the method failed its check. With La, Al and Y, mean shifts from the blank were 0.165 V off, where predicting no shift gives 0.166, though the three came out in the measured order. From the stack with no layer, which wasn't the check's zero, they were 0.05 V off. The measured values were interpolated or scaled from other doses, and the other elements and quantities are unchecked at this one. No measured shift was compared for Tc. Measured with Y alone, in other stacks: −0.14 V for 0.1 nm of its oxide, and −0.22 V for 0.7 nm (Zheng et al., IEEE Transactions on Electron Devices, 2022).", "limits": "There is no silicon channel, gate metal or fixed charge, and the layer was put at the interface by hand. The potentials have no explicit long-range electrostatics. PET-MAD's energies favour large dipoles more than r²SCAN's do, so it probably exaggerates differences between layers. The slab's free faces can set its gap. The melt's height is fixed by an assumed volume for each oxide, which the added thickness mostly repeats.", "note": "This is one small glass. Its step scatters from glass to glass by 0.6 to 1.2 V, depending on the layer, so only the mean of many is a prediction. A state's shares are as the DFT code divides it among the atoms, and another division would give other shares.", "zero_of_the_shifts": "The blank only adds HfO₂ to HfO₂, which should shift nothing, yet its vacuum step lies 0.21 ± 0.05 V from that of the stack with no layer, for an unknown cause. So the zero of these shifts is unsure by about that much, and those from the blank were mostly more negative than the measured ones.", "threshold_shift_of_all_cells_V": {"mean": -0.266, "standard_error": 0.083, "cells": 114, "mean_from_the_stack_with_no_layer": -0.044}, "r2SCAN": {"vacuum_step_hafnia_less_silica_eV": -1.249, "slab_gap_eV": 1.463, "highest_filled_state_shares": {"O": 0.95, "Si": 0.0, "Hf": 0.05, "Tc": 0.0, "Y": 0.0}, "lowest_empty_state_shares": {"O": 0.47, "Si": 0.0, "Hf": 0.01, "Tc": 0.51, "Y": 0.01}, "threshold_shift_V": -0.126, "largest_force_left_eV_per_angstrom": 0.101, "dopants": {"Tc": {"effective_coordination_number": 3.97, "oxygen_bond_angstrom": 1.738, "share_of_its_oxygens_on_Si": 0.0, "share_of_its_oxygens_on_Hf": 0.5}, "Y": {"effective_coordination_number": 4.95, "oxygen_bond_angstrom": 2.235, "share_of_its_oxygens_on_Si": 0.0, "share_of_its_oxygens_on_Hf": 0.82}}, "Si_O_Si_bridges": 46, "oxygens_on_one_Si": 4, "O_O_bonds": 0}, "structure_from_the_learned_potentials": {"cell_angstrom": [10.5, 10.5, 28.0], "elements": "O O O O Si O O Si O O O Si O O Si O O Si O O O O O O O O O O Si O Si O Si O O Si O Si O O O O Si O Si O O Si O O Si Si Si O O Si O O O O O Si Si O Si Si O Si Si Si O O O O O O O O O O Hf Hf Hf Hf Hf O Hf O O Hf Hf O O O O O O O O Hf O O O Hf Hf O Hf O O Hf Hf O Hf O O Hf O O O O O O Hf O O Hf Hf Hf O O Hf Hf Hf O Hf O O O O O O O O O O O O O O O Tc Tc O O O O Y Y", "tags": "01000010101100001000110010110110011101110110101010101000111111100011011021212121222121112212122222112212122111122221211112211211211122221111122111111111111111", "positions_angstrom": [[1.927, 1.31, 7.404], [6.99, 9.49, 11.478], [3.949, 4.829, 5.633], [0.362, 1.265, 5.283], [1.901, 1.433, 5.771], [4.692, 8.739, 5.149], [6.434, 6.349, 11.927], [2.369, 4.428, 5.763], [1.196, 1.232, 11.881], [0.579, 6.617, 7.207], [0.628, 6.428, 11.403], [5.432, 5.172, 11.354], [9.398, 4.539, 6.984], [5.057, 4.369, 7.834], [8.849, 8.543, 5.829], [2.846, 0.21, 5.257], [0.744, 9.071, 11.724], [0.757, 1.27, 8.521], [10.086, 7.746, 5.107], [2.122, 8.178, 5.628], [9.324, 0.374, 11.473], [8.811, 5.247, 11.387], [7.41, 8.107, 5.196], [7.438, 3.297, 8.209], [5.069, 2.472, 9.426], [5.612, 6.641, 6.442], [4.883, 7.891, 9.259], [2.47, 7.852, 10.159], [5.364, 5.053, 6.403], [0.419, 3.807, 11.651], [4.185, 2.696, 12.585], [6.166, 9.104, 7.267], [8.04, 3.655, 6.732], [2.894, 3.119, 11.676], [0.002, 5.034, 9.299], [8.921, 8.291, 9.003], [9.86, 1.13, 7.716], [0.375, 0.041, 11.175], [4.811, 1.378, 11.809], [1.122, 2.507, 9.55], [2.357, 2.89, 5.209], [8.395, 9.779, 9.311], [7.994, 6.631, 11.439], [6.804, 4.389, 5.922], [1.445, 2.661, 11.155], [1.598, 4.3, 7.218], [4.456, 8.409, 11.884], [5.981, 8.136, 5.959], [7.096, 1.314, 10.439], [1.528, 5.65, 5.008], [5.477, 1.204, 10.33], [9.491, 1.085, 6.129], [6.015, 3.655, 8.898], [8.904, 10.156, 5.677], [3.611, 9.394, 7.455], [0.962, 7.053, 5.69], [5.178, 3.996, 12.414], [10.441, 8.019, 9.46], [8.046, 7.262, 9.937], [0.76, 0.04, 9.583], [6.319, 4.644, 10.122], [7.962, 10.478, 10.705], [3.998, 7.568, 10.589], [8.875, 8.168, 7.403], [4.966, 9.235, 8.346], [0.256, 5.11, 7.722], [4.103, 5.959, 10.9], [10.347, 5.106, 10.909], [3.306, 9.262, 5.855], [0.964, 7.835, 10.687], [5.055, 10.434, 9.427], [8.444, 2.309, 5.909], [2.563, 6.511, 22.93], [2.827, 0.214, 19.248], [2.559, 1.262, 22.933], [1.44, 3.744, 16.419], [6.061, 8.951, 22.988], [7.679, 0.944, 17.491], [4.308, 1.301, 20.978], [1.374, 8.591, 18.543], [9.562, 5.14, 21.458], [4.311, 2.555, 22.562], [0.812, 7.803, 22.56], [7.731, 5.805, 18.38], [7.81, 7.804, 22.56], [9.818, 5.862, 14.161], [0.204, 7.17, 18.995], [9.532, 0.015, 19.319], [7.81, 1.304, 20.978], [0.811, 2.553, 22.561], [0.808, 1.03, 18.791], [2.562, 8.952, 22.992], [10.068, 2.627, 18.639], [0.813, 4.025, 21.172], [0.807, 1.303, 20.976], [2.562, 3.703, 22.99], [9.56, 6.508, 22.93], [7.808, 6.554, 20.975], [4.245, 9.562, 16.098], [7.784, 9.63, 18.56], [6.059, 6.51, 22.93], [9.561, 3.699, 22.983], [4.121, 4.062, 17.781], [2.564, 10.39, 21.463], [5.435, 7.819, 16.247], [6.061, 1.262, 22.933], [6.061, 5.14, 21.459], [8.358, 7.594, 12.707], [9.712, 5.265, 19.337], [6.21, 8.5, 12.956], [4.159, 2.134, 18.936], [7.811, 9.277, 21.172], [6.061, 10.39, 21.463], [9.562, 8.948, 22.984], [6.062, 3.702, 22.987], [7.9, 2.349, 18.871], [4.309, 6.552, 20.973], [6.011, 2.588, 19.298], [6.06, 6.254, 17.255], [6.865, 7.21, 14.648], [6.088, 5.371, 19.467], [4.311, 4.025, 21.173], [4.311, 7.802, 22.56], [2.696, 9.974, 13.683], [6.836, 9.046, 16.866], [7.812, 2.555, 22.561], [3.377, 3.377, 15.978], [4.317, 5.868, 18.671], [4.311, 9.275, 21.174], [2.142, 2.676, 18.939], [0.894, 4.176, 18.376], [2.77, 9.545, 17.539], [9.563, 10.39, 21.46], [0.815, 9.276, 21.174], [2.562, 5.14, 21.46], [7.811, 4.027, 21.171], [2.028, 8.164, 15.797], [6.246, 9.962, 14.195], [2.394, 5.378, 19.34], [8.795, 7.755, 18.645], [4.537, 7.69, 14.329], [9.562, 1.258, 22.933], [0.81, 6.551, 20.976], [6.145, 10.156, 19.394], [4.286, 1.623, 17.01], [3.954, 2.478, 14.178], [2.02, 7.264, 13.415], [9.496, 8.466, 15.101], [1.394, 0.38, 17.04], [3.357, 5.181, 15.286], [2.909, 8.442, 14.28], [8.69, 7.036, 14.796], [0.672, 6.077, 17.399], [8.526, 6.325, 16.374], [7.893, 3.976, 17.8], [3.946, 7.609, 17.743], [1.363, 5.845, 15.368], [5.948, 0.488, 16.001]]}, "structure_after_r2SCAN": {"cell_angstrom": [10.5, 10.5, 28.0], "elements": "O O O O Si O O Si O O O Si O O Si O O Si O O O O O O O O O O Si O Si O Si O O Si O Si O O O O Si O Si O O Si O O Si Si Si O O Si O O O O O Si Si O Si Si O Si Si Si O O O O O O O O O O Hf Hf Hf Hf Hf O Hf O O Hf Hf O O O O O O O O Hf O O O Hf Hf O Hf O O Hf Hf O Hf O O Hf O O O O O O Hf O O Hf Hf Hf O O Hf Hf Hf O Hf O O O O O O O O O O O O O O O Tc Tc O O O O Y Y", "tags": "01000010101100001000110010110110011101110110101010101000111111100011011021212121222121112212122222112212122111122221211112211211211122221111122111111111111111", "positions_angstrom": [[1.927, 1.31, 7.404], [7.049, 9.471, 11.47], [3.949, 4.829, 5.633], [0.362, 1.265, 5.283], [1.901, 1.433, 5.771], [4.692, 8.739, 5.149], [6.452, 6.327, 11.888], [2.369, 4.428, 5.763], [1.23, 1.236, 11.881], [0.579, 6.617, 7.207], [0.608, 6.432, 11.389], [5.43, 5.158, 11.338], [9.398, 4.539, 6.984], [5.057, 4.369, 7.834], [8.849, 8.543, 5.829], [2.846, 0.21, 5.257], [0.756, 9.071, 11.72], [0.757, 1.27, 8.521], [10.086, 7.746, 5.107], [2.122, 8.178, 5.628], [9.354, 0.394, 11.455], [8.814, 5.2, 11.352], [7.41, 8.107, 5.196], [7.438, 3.297, 8.209], [5.077, 2.442, 9.388], [5.612, 6.641, 6.442], [4.88, 7.864, 9.219], [2.466, 7.834, 10.142], [5.364, 5.053, 6.403], [0.451, 3.808, 11.653], [4.2, 2.68, 12.538], [6.166, 9.104, 7.267], [8.04, 3.655, 6.732], [2.924, 3.122, 11.618], [0.019, 5.026, 9.297], [8.928, 8.296, 8.996], [9.86, 1.13, 7.716], [0.404, 0.047, 11.172], [4.832, 1.371, 11.777], [1.113, 2.508, 9.546], [2.357, 2.89, 5.209], [8.409, 9.784, 9.303], [8.012, 6.59, 11.392], [6.804, 4.389, 5.922], [1.463, 2.658, 11.139], [1.598, 4.3, 7.218], [4.476, 8.406, 11.822], [5.981, 8.136, 5.959], [7.114, 1.311, 10.434], [1.528, 5.65, 5.008], [5.5, 1.194, 10.307], [9.491, 1.085, 6.129], [6.012, 3.641, 8.884], [8.904, 10.156, 5.677], [3.611, 9.394, 7.455], [0.962, 7.053, 5.69], [5.187, 3.988, 12.409], [10.445, 8.033, 9.455], [8.054, 7.243, 9.904], [0.788, 0.042, 9.582], [6.314, 4.614, 10.117], [7.991, 10.484, 10.697], [3.997, 7.551, 10.549], [8.875, 8.168, 7.403], [4.966, 9.235, 8.346], [0.256, 5.11, 7.722], [4.104, 5.946, 10.888], [10.36, 5.093, 10.901], [3.306, 9.262, 5.855], [0.965, 7.834, 10.68], [5.072, 10.41, 9.437], [8.444, 2.309, 5.909], [2.54, 6.277, 22.807], [2.784, -0.001, 19.153], [2.536, 1.028, 22.81], [1.451, 3.582, 16.3], [6.038, 8.717, 22.865], [7.666, 0.728, 17.412], [4.285, 1.067, 20.855], [1.411, 8.32, 18.462], [9.538, 4.906, 21.335], [4.288, 2.321, 22.44], [0.789, 7.569, 22.437], [7.694, 5.593, 18.242], [7.787, 7.57, 22.437], [9.94, 5.893, 14.052], [0.169, 6.962, 18.891], [9.525, -0.229, 19.203], [7.787, 1.07, 20.855], [0.788, 2.319, 22.438], [0.779, 0.82, 18.682], [2.538, 8.718, 22.869], [10.041, 2.411, 18.51], [0.789, 3.791, 21.049], [0.784, 1.069, 20.853], [2.538, 3.469, 22.867], [9.536, 6.274, 22.807], [7.785, 6.32, 20.852], [4.166, 9.317, 15.912], [7.756, 9.41, 18.463], [6.036, 6.276, 22.807], [9.538, 3.465, 22.86], [4.144, 3.824, 17.726], [2.54, 10.156, 21.34], [5.417, 7.576, 16.13], [6.038, 1.028, 22.81], [6.038, 4.906, 21.336], [8.407, 7.542, 12.661], [9.688, 5.046, 19.215], [6.216, 8.448, 12.89], [4.125, 1.916, 18.853], [7.787, 9.043, 21.049], [6.038, 10.156, 21.34], [9.538, 8.714, 22.861], [6.038, 3.468, 22.864], [7.878, 2.148, 18.77], [4.286, 6.318, 20.85], [5.991, 2.363, 19.188], [6.035, 5.996, 17.097], [6.892, 7.133, 14.548], [6.071, 5.173, 19.341], [4.288, 3.791, 21.05], [4.287, 7.568, 22.437], [2.734, 9.882, 13.633], [6.749, 8.837, 16.802], [7.788, 2.321, 22.438], [3.382, 3.225, 15.929], [4.295, 5.666, 18.568], [4.288, 9.041, 21.051], [2.113, 2.474, 18.813], [0.853, 3.97, 18.26], [2.752, 9.326, 17.455], [9.539, 10.156, 21.338], [0.792, 9.042, 21.051], [2.538, 4.906, 21.337], [7.787, 3.792, 21.048], [1.994, 8.003, 15.739], [6.232, 9.884, 14.137], [2.374, 5.16, 19.214], [8.759, 7.535, 18.512], [4.55, 7.535, 14.196], [9.538, 1.024, 22.81], [0.787, 6.317, 20.853], [6.101, 9.932, 19.273], [4.214, 1.374, 16.93], [3.948, 2.418, 14.111], [2.067, 7.2, 13.357], [9.438, 8.428, 15.1], [1.345, 0.116, 16.949], [3.424, 5.076, 15.336], [2.942, 8.356, 14.259], [8.724, 6.97, 14.703], [0.625, 5.873, 17.293], [8.531, 6.172, 16.228], [7.875, 3.766, 17.68], [3.977, 7.429, 17.664], [1.403, 5.698, 15.299], [5.925, 0.298, 15.972]]}, "run_times": ["melt and quench of 2 cells with the learned potential PET-MAD, 64 runs (158 atoms): 2,080 to 5,128 s each on 4 vCPUs (AMD EPYC, Intel Xeon).", "r²SCAN relaxation, 128 runs (158 atoms): 125 to 677 s each on 16 vCPUs (AMD EPYC, Intel Xeon).", "HSE06 single point, 3 runs (158 atoms): 720 to 1,061 s each on 16 vCPUs (AMD EPYC)."]}